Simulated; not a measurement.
{"guest": "N", "face": "TaSi₂(10-12)", "about": "N on the face and between the atoms under it. That bears on whether it gathers at the face of a growing film of TaSi2, or is buried in it. The face was cut from the crystal with a = 4.80, c = 6.59 Å, with Si outermost.", "coverage": "10 N atoms in the cell, or 9.8 on each nm². One goes under the face while the others stay on their sites.", "method": "Plane-wave PAW DFT in VASP 6.6.1, with its usual datasets at 450 eV. rev-vdW-DF2 made the structures, from the proposals of the learned potential PET-MAD. RPBE, BEEF-vdW and r²SCAN+rVV10 are single points on those, with all lengths scaled to each one's own lattice. The face is an ideal one, in a small cell with no other defect, and energies are electronic unless they say otherwise. The slab is Ta24Si52, 10.2 Å thick with its lowest 24 atoms held, in a cell of 1.02 nm² by 23.9 Å. Its k-mesh is 2×2 shifted for structures and 4×3 shifted for energies, which are extrapolated from a Gaussian smearing of 0.2 eV, and have a dipole correction. The slab's runs have no spin, and each state was tested for a magnet from one start in rev-vdW-DF2. As the clean slab relaxed, an atom moved by 0.37 Å from the ideal cut. Against rev-vdW-DF2's, lengths are +0.6% in RPBE, +0.0% in BEEF-vdW, -0.5% in r²SCAN+rVV10. A depth is measured from the surface that a ball of radius 4 Å traces as it rolls over the film's nuclei. An atom is on the face where that is negative, shallow down to 2.15 Å, and deep from there to 4.3 Å.", "search": "PET-MAD relaxed 64 layers on the lone atom's sites, and DFT 3 of them. The layer is the lowest whose atoms all stay apart and on the face. It was then lowered by 3 moves of a single atom each to a better site on the face. The atom that goes under is PET-MAD's most weakly bound, among those whose removal moves no other by over 0.9 Å, if there are any. PET-MAD relaxed 480 starts of that atom, on the face and under it, and found 146 minima that leave the other atoms on their sites. DFT relaxed the lowest few of each zone. A zone's state is the lowest that ended there. Any structure in which whole planes of the film had slid was set aside, even if lower, since these values are for the unfaulted film. PET-MAD then tried 96 bands between near minima, and 48 pushes of the atom. A top is the highest saddle that DFT converged on the lowest route that was found between two states, and was followed down on both sides. A route may begin at any site on the face whose depth is less than −0.8 Å, since moves along the face are taken to be easier. A lower state or route may exist, and a hop this near the face needn't have the bulk's barrier. Last, as a test, each buried state with a film atom over 0.6 Å off its clean site was shaken at random, by about 0.08 Å an atom, and relaxed again. One such shake can miss an unstable state.", "known_errors": ["Our check against measurements, mostly quoted ones, had only lone atoms in pure metals, with no halogen and only two on a lattice site. It added the interstitials' zero-point energies. For the deepest H's energy against the enthalpy of solution in the bulk, in 14 cases (H), rev-vdW-DF2 was off by a mean 0.11 eV (24% of their mean size), and by 21% in the changes between them, which met our mark. The first figure is 42% in RPBE, 52% in BEEF-vdW and 23% in r²SCAN+rVV10. For the face's state against the deepest, beside the enthalpy of segregation, in 15 cases (C, S, Si and H), rev-vdW-DF2 was off by a mean 0.29 eV (23% of their mean size), and by 56% in the changes between them, which missed our mark. The first figure is 25% in RPBE, 25% in BEEF-vdW and 30% in r²SCAN+rVV10. Those on a lattice site were off by 0.70 eV (50%) and 0.75 eV (79%), against measurements that we had marked beforehand as weak.", "For the barriers against measured ones, most of which are of diffusion in the bulk and were set beside the inner hop's, in 15 cases (C, H, N and O), rev-vdW-DF2 was off by a mean 0.24 eV (18% of their mean size), and by 34% in the changes between them, which missed our mark. The first figure is 17% in RPBE, 19% in BEEF-vdW and 19% in r²SCAN+rVV10.", "In random samples, the differences between a case's states and tops moved by a mean 0.01 eV (1% of their mean size) and at most 0.10 eV, in 174 cases, with two more k-points each way in rev-vdW-DF2. Lone atoms' formation energies then moved by a mean 0.01 eV (1% of their mean size) and at most 0.14 eV, in 171 cases. The Bader charges' grid wasn't tested.", "Our DFT code, a second code with its own datasets, differed on the energies between states and tops by a mean 0.02 eV (1% of their mean size) and at most 0.14 eV, in 122 cases, and in r²SCAN+rVV10 by a mean 0.02 eV (1% of their mean size) and at most 0.15 eV, in 122 cases. It didn't repeat the formation energies.", "On lattice sites, a larger slab moved those differences in rev-vdW-DF2 by a mean 0.11 eV (13% of their mean size) and at most 0.53 eV, in 18 cases, and the formation energies by a mean 0.09 eV (5% of their mean size) and at most 0.59 eV, in 20 cases.", "Between the atoms, a larger slab moved those differences in rev-vdW-DF2 by a mean 0.08 eV (4% of their mean size) and at most 0.37 eV, in 9 cases, and the formation energies by a mean 0.05 eV (4% of their mean size) and at most 0.20 eV, in 9 cases.", "With three times the starts, on the same potential, 1 of 119 states and 1 of 15 tops were new or over 0.05 eV lower."], "barriers": {"rates": "By transition-state theory for one atom, at kT/h over the highest in free energy of the top and the two states, with no tunnelling or count of equivalent paths. Only that atom vibrates, harmonically and as in rev-vdW-DF2, with modes under 50 cm⁻¹ raised to that. At a top it has the two modes across its own motion.", "°C": [200, 300, 400], "from the face to the shallow state": {"route": "PET-MAD's route has 5 saddles, of which DFT tried the highest 4. DFT tried the tops of 2 routes.", "inward": {"no_single_barrier_or_rate": "In rev-vdW-DF2 on the structures' mesh, the route passes a minimum 0.25 eV under this state, at a depth of 0.1 Å, from which it has to climb 1.24 eV. That minimum would hold the atom, and the top's height wouldn't give the time that this way takes.", "top_over_this_state_eV": {"rev-vdW-DF2": 1.09, "RPBE": 1.22, "BEEF-vdW": 1.27, "r²SCAN+rVV10": 1.23, "range": "0.18 eV, 15% of their mean size"}}, "outward": {"barrier_eV": {"rev-vdW-DF2": 1.23, "RPBE": 1.12, "BEEF-vdW": 1.19, "r²SCAN+rVV10": 1.25, "range": "0.13 eV, 11% of their mean size"}, "rev-vdW-DF2_zero_point_change_to_the_top_eV": -0.04, "rev-vdW-DF2_prefactor_at_300_°C_per_s": "9.8e+12", "log10_rate_constant_per_s": {"rev-vdW-DF2": [0.3, 2.6, 4.2], "RPBE": [1.4, 3.5, 5.0], "BEEF-vdW": [0.7, 2.9, 4.4], "r²SCAN+rVV10": [0.1, 2.4, 4.0], "range": [1.3, 1.1, 1.0]}}, "top_in_rev-vdW-DF2": {"depth_Å": -0.29, "height_over_the_clean_face's_outermost_atoms_Å": 0.44, "nearest_neighbours_Å": {"Si": [1.75, 1.9, 2.15], "Ta": [2.19]}, "nearest_other_guest_Å": 2.57, "bader_charge_e": -1.95, "largest_move_of_a_film_atom_Å": 3.3, "strain_energy_of_the_film_without_its_guests_on_the_structures_mesh_eV": 7.45, "wavenumbers_cm-1": "463 693", "it_and_its_neighbours_Å": "N 0.00 0.00 0.44; Si 1.32 -0.89 -0.29; Si -0.76 -1.61 1.09; Si 1.30 1.71 0.38; Ta -1.51 0.64 -1.02; N 3.02 2.08 0.30; N -4.73 4.79 0.69; N -3.77 -2.97 0.22; N 3.15 -3.42 0.11; N 0.72 -2.46 0.30; N -1.63 2.39 0.22; N 4.26 -0.81 -0.15; N 1.09 5.02 -0.15; N -2.79 0.10 0.78"}, "minima_on_its_two_sides_in_rev-vdW-DF2": {"outer": {"is": "with one of the film's atoms moved by over 1.5 Å", "depth_Å": -0.39, "eV_against_the_top_on_the_structures_mesh": -0.1}, "inner": {"is": "with one of the film's atoms moved by over 1.5 Å", "depth_Å": 0.06, "eV_against_the_top_on_the_structures_mesh": -1.31}}}, "from the shallow state to the deep state": "None is given, as the deep state fell when shaken."}, "doubts": ["Some of these results are doubtful; see the notes after them."], "notes_on_the_results": {"doubts": ["The layer has rebuilt the face, with one of the film's atoms 1.3 Å off its clean site. The film's sites are counted from that form, and other such forms may be lower.", "The shallow state isn't the lowest that was found. A structure with one of the film's atoms moved by over 1.5 Å lies 0.09 eV lower, in rev-vdW-DF2 on the structures' mesh, and such structures weren't sought for themselves.", "The top before the shallow state has a minimum on its inner side that lies 0.09 eV under that side's state, so the barrier from there is that much higher."]}, "run_times": ["rev-vdW-DF2 single points on a crystal at several volumes in VASP (9 atoms): 716 s on 16 vCPUs (AMD EPYC).", "RPBE single points on a crystal at several volumes in VASP (9 atoms): 119 s on 16 vCPUs (AMD EPYC).", "BEEF-vdW single points on a crystal at several volumes in VASP (9 atoms): 758 s on 16 vCPUs (AMD EPYC).", "r²SCAN+rVV10 single points on a crystal at several volumes in VASP (9 atoms): 454 s on 16 vCPUs (AMD EPYC).", "a search with the learned potential PET-MAD, 15 runs (76 to 86 atoms): 27 to 9,170 s each on 16 vCPUs (AMD EPYC, Intel Xeon).", "rev-vdW-DF2 relaxation of a slab in VASP, with the learned potential PET-MAD choosing the steps, 24 runs (76 to 86 atoms): 335 to 2,194 s each on 16 vCPUs (AMD EPYC, Intel Xeon).", "rev-vdW-DF2 single point on a slab in VASP, with Bader's charges by critic2, 8 runs (76 to 86 atoms): 566 to 889 s each on 16 vCPUs (AMD EPYC, Intel Xeon).", "RPBE, BEEF-vdW and r²SCAN+rVV10 single points on a slab in VASP, 6 runs (76 to 86 atoms): 2,174 to 3,777 s each on 16 vCPUs (AMD EPYC, Intel Xeon).", "rev-vdW-DF2 test for spin in VASP (76 atoms): 762 s on 16 vCPUs (Intel Xeon).", "rev-vdW-DF2 test for spin, force constants of a guest, and single point without it in VASP, 6 runs (86 atoms): 1,469 to 2,366 s each on 16 vCPUs (AMD EPYC, Intel Xeon).", "rev-vdW-DF2 search for a saddle in VASP, with the learned potential PET-MAD choosing the steps, 7 runs (86 atoms): 785 to 1,466 s each on 16 vCPUs (AMD EPYC, Intel Xeon).", "rev-vdW-DF2 relaxations from a saddle's two sides in VASP, with the learned potential PET-MAD choosing the steps (86 atoms): 1,514 s on 16 vCPUs (AMD EPYC).", "rev-vdW-DF2 band between two minima in VASP, with the learned potential PET-MAD choosing the steps, 2 runs (86 atoms): 3,275 to 4,895 s each on 32 vCPUs (AMD EPYC).", "rev-vdW-DF2 relaxation of a molecule, and its single points in four functionals, in VASP, 2 runs (2 to 4 atoms): 132 to 197 s each on 16 vCPUs (AMD EPYC, Intel Xeon)."]}